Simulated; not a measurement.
{"formula": "LuAlO3", "space_group": "Pnma", "property": "lattice thermal conductivity", "of": {"temperature_K": 300}, "method": {"name": "the phonons' Boltzmann equation with three-phonon, four-phonon and isotope scattering, and wave-like tunnelling between branches, on forces from r²SCAN", "program": "The DFT code, phono3py 4.13 and FourPhonon 1.3, with our own scripts for the force constants", "known_error": "In our test of r²SCAN near 300 K on 44 crystals that are bonded in three dimensions, it lay typically 13% above single crystals' measured values and 50% above polycrystals', and one in ten was off by a factor of 2."}, "notes": ["The crystal is taken as perfectly ordered, and any mixing of its elements on one kind of site, as in a solid solution, would usually lower the conductivity, and greatly if their masses differ widely.", "The conductivity is a mean over directions, for the perfect lattice as it is at 0 K, whether or not that survives to this temperature.", "The force constants were fitted to the forces in 70 randomly displaced supercells, with Born charges found by perturbation theory with r²SCAN.", "The strongest bonds set the cubic forces' share, which says little of a loosely held atom.", "The carriers' medians are weighted by the heat that each mode carries, and that of the free path needn't be the product of the other two. These medians follow whichever modes still carry the heat, so more scattering can raise them.", "Branches are counted from the lowest at each wavevector.", "The phonons' mesh has 315 wavevectors, and a listed mode's share of the heat is that of all its equivalent wavevectors together. The modes nearest Γ also stand for the longer waves that the mesh misses, so their shares, and those of the lowest frequencies, depend on the mesh.", "Tunnelling between branches is in the conductivity, and is left out of the shares of the heat and of the medians.", "The grains' walls are taken to scatter every phonon. The values by axis within one grain have the bulk crystal's tunnelling.", "Wavevectors q are in the reciprocal axes of the conventional cell.", "The remaining notes are on the crystal's structure and ground state.", "The gap in r²SCAN is typically 20 to 30% too narrow, by our tests."], "caution": "The crystal's structure or ground state is in some doubt; see the notes after the results.", "structure": {"cell": {"a": 5.33, "b": 7.307, "c": 5.094}, "sites": [["Lu", "4c", 0.0632, 0.25, 0.484], ["Al", "4a", 0, 0, 0], ["O", "4c", 0.471, 0.25, 0.5971], ["O", "8d", 0.2007, 0.5504, 0.6992]], "relaxed_in": "r²SCAN", "starting_structure": "a calculated one from the Materials Project"}, "values": {"conductivity_W_per_m_K": 11, "conductivity_by_axis_W_per_m_K": {"a": 10, "b": 12, "c": 12}, "isotopically_pure_conductivity_W_per_m_K": 11, "conductivity_in_100_nm_grains_W_per_m_K": 6.2, "conductivity_by_axis_within_one_100_nm_grain_W_per_m_K": {"a": 5.8, "b": 6.6, "c": 6.2}, "frequency_below_which_heat_is_carried_in_100_nm_grains_cm-1": {"50%": 87, "90%": 396}, "percent_of_heat_by_the_lowest_three_branches_in_100_nm_grains": 61, "lattice_thermal_diffusivity_mm2_per_s": 3.7, "isochoric_heat_capacity_MJ_per_m3_K": 3.02, "heat_carriers": {"median_free_path_nm": 90, "median_speed_km_per_s": 3.2, "median_lifetime_ps": 25, "percent_of_heat_capacity_that_carries_half_the_heat": 0.57}, "frequency_below_which_heat_is_carried_cm-1": {"50%": 72, "90%": 297}, "percent_of_heat_by_frequency_cm-1": {"0 to 50": 30, "50 to 100": 48, "100 to 150": 8, "150 to 200": 1, "200 to 250": 1, "250 to 300": 3, "300 to 350": 3, "350 to 400": 2, "400 to 450": 1, "over 450": 4}, "percent_of_heat_by_branch": {"1": 22, "2": 29, "3": 28, "4": 2, "5": 1, "6": 1, "7 to 60": 18}, "modes_that_carry_the_most_heat": [{"branch": 3, "at": "q = (0, 0, 1/9)", "equivalent_wavevectors": 2, "frequency_cm-1": 49, "speed_km_per_s": 6.4, "lifetime_ps": 82, "percent_of_heat": 6.1}, {"branch": 3, "at": "q = (0, 1/5, 1/9)", "equivalent_wavevectors": 4, "frequency_cm-1": 76, "speed_km_per_s": 5.5, "lifetime_ps": 30, "percent_of_heat": 3.7}, {"branch": 3, "at": "q = (1/7, 1/5, 0)", "equivalent_wavevectors": 4, "frequency_cm-1": 84, "speed_km_per_s": 5.3, "lifetime_ps": 30, "percent_of_heat": 3.4}, {"branch": 3, "at": "q = (1/7, 0, 0)", "equivalent_wavevectors": 2, "frequency_cm-1": 56, "speed_km_per_s": 5.6, "lifetime_ps": 41, "percent_of_heat": 3.1}, {"branch": 3, "at": "q = (1/7, 1/5, 1/9)", "equivalent_wavevectors": 8, "frequency_cm-1": 93, "speed_km_per_s": 4.7, "lifetime_ps": 19, "percent_of_heat": 3.0}, {"branch": 2, "at": "q = (1/7, 0, 0)", "equivalent_wavevectors": 2, "frequency_cm-1": 40, "speed_km_per_s": 4.3, "lifetime_ps": 66, "percent_of_heat": 3.0}, {"branch": 2, "at": "q = (1/7, 0, 1/9)", "equivalent_wavevectors": 4, "frequency_cm-1": 49, "speed_km_per_s": 3.9, "lifetime_ps": 49, "percent_of_heat": 2.8}, {"branch": 3, "at": "q = (0, 1/5, 0)", "equivalent_wavevectors": 2, "frequency_cm-1": 57, "speed_km_per_s": 5.8, "lifetime_ps": 32, "percent_of_heat": 2.8}], "heat_capacity_weighted_anharmonic_linewidth_percent_of_frequency": 1.4, "cubic_forces_at_classical_thermal_displacements_percent_of_harmonic": 12, "four_phonon_percent_of_heat_carrying_phonons_scattering": 5, "tunnelling_percent_of_conductivity": 5}, "measured": ["Measured: thermal conductivity 11 W/(m K) (perovskite, 298 K, undoped, average of literature values).", "Measured: thermal conductivity 11 W/(m K) (perovskite, single crystal, undoped, approximate literature average).", "Measured: thermal conductivity 11 W/(m K) (perovskite, single crystal, 298 K, undoped, approximate average of literature data)."], "ground_state": {"method": "r²SCAN", "program": "dft", "energy_above_hull_meV_per_atom": 8, "magnetic_order": "none"}, "notes_on_the_results": {"notes": ["The conductivity would be 5% higher without four-phonon scattering, and unchanged in the relaxation-time approximation.", "Our own correction for the longest sound waves, which phono3py's mesh samples poorly, gives 18% of the conductivity.", "Tunnelling isn't calculated again for the mean values without four-phonon scattering, with one isotope of each element and in grains, but is held at 0.51 W/(m K).", "By the fitted force constants, the lowest optical mode at Γ is 97 cm⁻¹, moving the atoms mostly along b, with 94% of its kinetic energy on Lu; and the lowest mode of the waves that double the cell, at q = (0, 1/2, 0), is 82 cm⁻¹, moving the atoms mostly along c, with 83% of its kinetic energy on Lu and 11% on O.", "A separate calculation of its harmonic spectrum, by frozen waves, found no imaginary mode at its own wavevectors.", "The remaining notes are on the crystal's structure and ground state.", "Learned potentials relaxed some other structures of this formula and put them higher, and DFT didn't calculate them, so one may still be lower."]}, "run_times": {"this_property": ["Drawing of randomly displaced supercells: 2 s on 4 vCPUs (Intel Xeon).", "r²SCAN single point, 60 runs: from 9 s (60 atoms, 2×2×2 k-mesh) to 28 s (100 atoms, 2×2×2 k-mesh) on 16 vCPUs (AMD EPYC), summing to 18 min.", "r²SCAN single point, 14 runs: from 26 s to 35 s (both of those: 80 atoms, 4 k-points) on 4 vCPUs (AMD EPYC), summing to 7.3 min.", "r²SCAN DFPT permittivity and Born charges with their ground state (20 atoms, 54 k-points, further k-points of its own for the field's response): 44 s on 4 vCPUs (Intel Xeon Platinum 8259CL).", "phono3py and FourPhonon, phonon Boltzmann transport with three-phonon scattering and randomly sampled four-phonon processes, after a fit of force constants to given forces (20 atoms, 315 three-phonon q-points): 5.8 min on 16 vCPUs (Intel Xeon).", "Together these used 6.8 vCPU-hours."]}}